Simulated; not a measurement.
{"formula": "In8As7P", "space_group": "F-43m", "property": "point defect", "of": {"defect": "In vacancy", "site": ["In", "16e", 0.1251, 0.1251, 0.1251]}, "method": {"name": "r²SCAN+rVV10 supercell at one k-point, searched from several starting structures in PBEsol, corrected for its size, and set against HSE06's band edges", "program": "VASP 6.6.1, with our DFT code for the band edges and the permittivity, and pydefect 0.10.1 for the correction", "known_error": "This sort of defect wasn't checked systematically, but donors' levels deeper than 0.1 eV were 0.4 eV from measured ones on average, and anion vacancies' 0.6 eV; formation energies were 0.5 eV off for Schottky and Frenkel pairs, nearly all in halides, and a like calculation of neutral oxygen vacancies was 0.8 eV off."}, "caution": "Some of these results are doubtful; see the notes after them.", "values": {"host_band_gap_eV": 0.53, "stable_charges": [3, 1, 0], "transition_levels": [{"charges": "+3/+1", "above_valence_band_eV": 0.06, "below_conduction_band_eV": 0.47}, {"charges": "+1/0", "above_valence_band_eV": 0.53, "below_conduction_band_eV": 0.0, "kind": "shallow donor"}], "formation_energy_with_fermi_level_at_valence_band_top_eV": {"+3": 1.99, "+2": 2.27, "+1": 2.12, "0": 2.64, "-3": 4.37}, "formation_energy_with_fermi_level_in_mid_gap_eV": 2.38, "growth_for_these_energies": {"favours_the_defect": "most", "chemical_potentials_from_elements_at_0_K_eV": {"In": -0.7}, "in_equilibrium_with": ["elemental P", "solid InP from the Materials Project"]}, "opposite_growth": {"chemical_potentials_from_elements_at_0_K_eV": {"In": 0.0}, "in_equilibrium_with": ["elemental In"], "adds_to_formation_energy_eV": 0.71}, "capture_of_a_carrier": {"charge_before": 2, "captures": "hole", "zero_phonon_line_eV": 0.28, "relaxation_energy_eV": 0.46, "mean_phonon_energy_meV": 11, "huang_rhys_factor": 42.2, "classical_barrier_to_nonradiative_capture_eV": 0.02, "emission_peak_if_radiative_eV": null, "emission_width_at_300_K_eV": null}}, "structure": {"cell": {"a": 12.114}, "sites": [["In", "16e", 0.1251, 0.1251, 0.1251], ["In", "16e", 0.6228, 0.6228, 0.6228], ["As", "4a", 0, 0, 0], ["As", "24g", 0.5004, 0.25, 0.25], ["P", "4b", 0.5, 0.5, 0.5]], "relaxed_in": "r²SCAN+rVV10", "starting_structure": "an ordered model of a disordered alloy, made by putting other elements into a structure from the Materials Project or the Crystallography Open Database and relaxing it with the learned potential PET-OMat"}, "ground_state": {"method": "r²SCAN+rVV10", "program": "our DFT code", "energy_above_hull_meV_per_atom": 2, "magnetic_order": "none"}, "notes_on_the_results": {"notes": ["Charges from +3 to −3 were calculated, in a supercell of 64 atoms whose images lie 12.1 Å apart. There, at one mean-value k-point, away from Γ, VASP relaxed about 26 defect structures with PBEsol, and then, with r²SCAN+rVV10, the best at each charge that the defect held. A relaxation stops, often at its first step in the second functional, once it is predicted to gain under 4 meV more in the first or 8 meV in the second, and that gain is counted. One that runs out of steps may have up to 50 meV left. The size correction (after Kumagai and Oba) uses a static permittivity of 14.5, from our DFT code's perturbation theory with r²SCAN. That functional gives this crystal a direct gap of only 0.26 eV, so the permittivity is a rough one, from a coarse k-mesh that avoids the points of high symmetry. Of two sites it is on the one that is lowest at a charge of −3, by 0.16 eV in PBEsol. Its other charges were started only there, and on another site its levels may differ.", "Aligned by the mean electrostatic potential, HSE06's valence-band top lies 0.15 eV below r²SCAN+rVV10's, and its conduction-band bottom 0.15 eV above r²SCAN+rVV10's, whose gap is 0.23 eV with the supercell's settings. Unless it is said below, a deep level stays put while those edges move, so its depth changes by that edge's shift.", "The level (+3/+1) takes more than one electron at once (negative U), and there the charge +2 lies 0.21 eV higher. The level (+1/0) is shallow: no deeper state of its electron was found by a search that began in PBEsol, and a hydrogen-like model with a calculated band mass of 0.051 free-electron masses binds it by under 0.01 eV. No negative state was found to be stable in the gap (though the crossing (+1/−3) lies only 0.03 eV inside the conduction band).", "At a charge of +1, one As atom nearby moves 2.6 Å, into the empty site, and then has 3 As at 2.50 Å. At a charge of +3, one As atom nearby moves 2.5 Å, into the empty site, and then has 3 As at 2.49 Å.", "At a charge of −3 it or the atoms near it can rearrange, but the best such structure that was found misses being stable by 0.13 eV where it comes nearest: its 4 nearest As (at first 2.62 Å away) move about 0.45 Å inwards.", "These energies put the crystal 2 meV per atom above its competing phases of other formulas, which is within the functional's error, so it is taken as level with them, which narrows the chemical potentials' range or fixes them.", "At a charge of +2 the defect can capture a hole from the valence-band top, which frees 0.28 eV. The atoms then move, and give 0.46 eV to phonons, which is more than that, so it gives off no light. By the forces that set off that motion, the phonons' mean energy is 11 meV, and so the Huang–Rhys factor is 42. The two states' parabolas cross 0.02 eV up, which is the classical barrier to capture without light. Any error in HSE06's gap passes into these energies. This capture is at the level (+3/+2), 0.28 eV above the valence-band top and 0.25 eV below the conduction-band bottom. That isn't among the levels above, since the state at a charge of +2 misses being stable by 0.21 eV where it comes nearest. In that state, with one unpaired electron and 40% of the atoms' spin on one In, one As atom nearby moves 2.5 Å, into the empty site, and then has 3 As at 2.50 Å. Stiff modes rule the phonons' mean energy, so the Huang–Rhys factor is a lower bound. In our tests in GaN, this method's emission peaks were 0.15 to 0.9 eV too low.", "At a charge of −1 or above, the vacancy's holes can bond the anions around it in many ways. So further starting structures brought those anions together, or moved one towards the empty site. The most promising new structures, if any, were also relaxed in r²SCAN+rVV10, and count where it finds them clearly lower. A still lower one isn't ruled out. That near the valence-band top, and at so high a charge, (+3/+1) may not lie in the gap at all, given the error of the correction for the cell's size.", "Where this defect's charge is +3, an atom has left its site, or a carrier lies some way off, so the defect has no clear centre. The size correction's point charge is then put at whichever of several places, among the defect's parts, makes the correction largest. One point charge describes so extended a defect only roughly, so that energy and its levels are less sure.", "With the Fermi level at the valence-band top, the formation energy is 3.46 eV at a charge of −1 and 3.84 eV at −2. By these runs those charges are never stable, and in a larger cell the defect may not keep them.", "The level (+3/+1) lies inside r²SCAN's own valence band, and would leave the gap if it moved with that edge to HSE06's. At a charge of +1 and +3 it has in effect become As on In's site beside a vacancy of As. No barrier to that change was calculated, so a plain vacancy may persist, with other levels. With so narrow a gap in r²SCAN the bands are far from parabolic, so the band mass is rough, and so is a shallow level's depth. Only the nearest neighbours are listed, so longer bonds may be left out.", "The remaining notes are on the crystal's structure and ground state.", "In r²SCAN+rVV10, a gap as narrow as this crystal's is often half the real one, or less."]}, "run_times": {"this_property": ["Our DFT code, r²SCAN single point, 2 runs (16 atoms): 9 s (3×3×3 k-mesh) and 18 s (5×5×5 k-mesh) on 4 vCPUs (AMD EPYC).", "Our DFT code, r²SCAN single point with band energies (16 atoms, 4×4×4 k-mesh, bands at 32 k-points): 14 s on 16 vCPUs (AMD EPYC).", "Our DFT code, r²SCAN single point with band energies, 3 runs (16 atoms, 4×4×4 k-mesh): from 13 s (bands at 2 k-points) to 17 s (bands at 4 k-points) on 4 vCPUs (AMD EPYC), summing to 45 s.", "Our DFT code, HSE06 single point (16 atoms, 4×4×4 k-mesh): 1.7 min on 16 vCPUs (AMD EPYC).", "Our DFT code, HSE06 single point with band energies (16 atoms, 4×4×4 k-mesh, bands at 2 k-points): 2.8 min on 16 vCPUs (AMD EPYC).", "Our DFT code, r²SCAN DFPT permittivity and Born charges with their ground state (16 atoms, 3×3×3 k-mesh): 91 s on 16 vCPUs (AMD EPYC).", "Our DFT code, r²SCAN DFPT Γ-point phonons with their ground state (16 atoms, 3×3×3 k-mesh): 12 min on 16 vCPUs (AMD EPYC).", "pydefect, finite-size charge corrections, 32 runs: 2 to 5 s each on 4 vCPUs, summing to 85 s.", "Its runs, timed or not, include those on the perfect crystal, and any on an element, but not those behind its hull of competing phases."]}}